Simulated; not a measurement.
{"formula": "C12H30N4O4", "space_group": "P-1", "property": "effective masses", "method": {"name": "r²SCAN+rVV10 without spin–orbit coupling or phonons, as the bare bands' conductivity masses, averaged over each edge's carriers at 300 K", "program": "The DFT code and BoltzTraP2 26.3.1"}, "notes": ["A carrier's mass is the harmonic mean over directions.", "The distance to the next band is the least at one k-point, among the states within 0.1 eV of the edge.", "A density-of-states mass gives the effective density of states at 300 K, and can lie under the conductivity mass where a band isn't parabolic.", "Values are capped at 50 mₑ. A heavier mass is only rough, and the interpolation's noise can make it far too light.", "Coordinates of k are in the reciprocal axes of the conventional cell.", "The remaining notes are on the crystal's structure and ground state.", "In a crystal of molecules, the gap in r²SCAN+rVV10 was typically 35 to 45% narrower than by G₀W₀ in our tests."], "caution": "Some of these results are doubtful; see the notes after them.", "values": {"electron_mass_mₑ": 2.4, "electron_masses_by_direction_mₑ": {"at 13° from a": 1.2, "at 11° from [01−1]": 3.4, "at 25° from the normal to the ac plane": 7.4}, "electron_density_of_states_mass_mₑ": 2.9, "effective_density_of_conduction_states_at_300_K_per_cm3": 1.2e+20, "conduction_bottom_at": "zone-boundary point k = (0, 0, 0.5)", "distance_to_the_next_conduction_band_eV": 0.12, "hole_mass_mₑ": 17, "hole_masses_by_direction_mₑ": {"at 7° from [101]": 8.5, "at 10° from the normal to the ac plane": 20, "at 21° from a": "over 50"}, "hole_density_of_states_mass_mₑ": 15, "effective_density_of_valence_states_at_300_K_per_cm3": 1.4e+21, "valence_top_at": "near k = (0.41, 0.33, −0.48)", "distance_to_the_next_valence_band_eV": 0.0}, "structure": {"cell": {"a": 5.107, "b": 7.256, "c": 10.709, "alpha": 97.44, "beta": 95.41, "gamma": 103.64}, "sites": [["C", "2i", 0.0092, 0.2496, 0.0959], ["C", "2i", 0.0885, 0.4487, 0.7919], ["C", "2i", 0.1077, 0.9467, 0.9848], ["C", "2i", 0.2058, 0.6425, 0.8758], ["C", "2i", 0.3057, 0.3455, 0.7613], ["C", "2i", 0.4258, 0.212, 0.4129], ["H", "2i", 0.0173, 0.5305, 0.2971], ["H", "2i", 0.0633, 0.6426, 0.1617], ["H", "2i", 0.1156, 0.2323, 0.1857], ["H", "2i", 0.1633, 0.3363, 0.0479], ["H", "2i", 0.184, 0.2046, 0.5895], ["H", "2i", 0.2207, 0.9319, 0.0738], ["H", "2i", 0.1553, 0.7363, 0.5772], ["H", "2i", 0.1807, 0.9572, 0.3289], ["H", "2i", 0.2575, 0.0335, 0.9348], ["H", "2i", 0.3109, 0.6222, 0.9653], ["H", "2i", 0.2843, 0.5484, 0.509], ["H", "2i", 0.3615, 0.7309, 0.8297], ["H", "2i", 0.3989, 0.3079, 0.8476], ["H", "2i", 0.4672, 0.4385, 0.7209], ["H", "2i", 0.4698, 0.0296, 0.6675], ["O", "2i", 0.1968, 0.1692, 0.6751], ["O", "2i", 0.2317, 0.2819, 0.4446], ["N", "2i", 0.3159, 0.687, 0.5519], ["N", "2i", 0.3769, 0.0364, 0.3444]], "relaxed_in": "r²SCAN+rVV10", "starting_structure": "a measured one from the Crystallography Open Database"}, "ground_state": {"method": "r²SCAN+rVV10", "program": "dft", "energy_above_hull_meV_per_atom": 61, "magnetic_order": "none"}, "notes_on_the_results": {"notes": ["Holes, whose edge lies at a point near k = (0.41, 0.33, −0.48): 8.48 mₑ at 7° from [101], 19.8 at 10° from the normal to the ac plane and 110 at 21° from a, with a harmonic mean of 16.9. Their density-of-states mass, with all bands and valleys, is 14.9 mₑ. At the edge's own wavevector, the next band lies 0.18 eV lower. Among the states within 0.1 eV of the edge, that vertical distance falls to zero.", "The remaining notes are on the crystal's structure and ground state.", "Its volume ends 8% smaller than in the measured structure from which it began. The calculation leaves out thermal and zero-point expansion."], "on_the_method": {"known_error": "We have no test on crystals of molecules or on bands as narrow as its holes', whose masses depend strongly on the functional, and whose real carriers often hop as small polarons."}}, "run_times": {"this_property": ["r²SCAN+rVV10 single point with band energies, 6 runs (50 atoms, 30 k-points): from 6 s (bands at 1 k-point) to 24 s (bands at 320 k-points) on 16 vCPUs (AMD EPYC), summing to 1.8 min.", "BoltzTraP2, band interpolation and Boltzmann transport (50 atoms, 8 bands, 594 irreducible k-points): 7 s on 4 vCPUs (Intel Xeon).", "Together these used 28 vCPU-minutes."]}}